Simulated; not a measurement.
{"material": "amorphous Al₀.₈Sc₀.₂O₁.₅ on monolayer WSe₂", "family": "amorphous insulators on monolayer channels", "design": {"channel": "WSe2", "host": "Al", "guest": "Sc", "share": 0.2, "nitrogen": 0}, "what": "one periodic stack of amorphous Al₀.₈Sc₀.₂O₁.₅ and monolayer WSe₂, with two interfaces", "formula": "Al45Sc11W12H8O88Se24", "method": "A stack is periodic, with one perfect trigonal prismatic sheet of 12 formula units between the two faces of a film of the insulator. The film was melted and quenched alone by the learned potential PET-MAD, with every mass set to 25 u, and four hydrogens on each face, which extra anions balance (two H₂O in an oxide). Restraints kept it within 21 Å, the anions apart, and each hydrogen on an anion near its face. That potential, with D3's dispersion, laid the sheet on the film and set the stack's height. Then r²SCAN+rVV10 relaxed its atoms for up to about eight steps at Γ, and r²SCAN at one other k-point lined up the sheet and the film's middle by the potentials at their atoms. The insulator's edges are medians over 6 cells of the glass alone, which PET-MAD quenched and r²SCAN relaxed. They are from PBE0 with 1/ε∞ of exact exchange, in one snapshot of PET-MAD's zero-point and 300 K vibrations. The sheet is cut from the 2H crystal, as r²SCAN+rVV10 relaxes that. Its edges are the free sheet's in HSE06, each moved as spin–orbit coupling moves r²SCAN's. The code is our DFT code, but for the crystal, the spin–orbit shifts and the glass's ε∞, which are VASP's.", "check_against_measurements": {"summary": "This method failed its check, against 20 barriers for holes by photoemission on MoS₂ and WS₂ of one or more layers. A change of insulator was 1.31 eV off (root mean square), where 0.5 was allowed and predicting no change gives 1.28. The values were 1.0 eV off, and the worst, one each of TiO₂ and ZnO, 2.5 eV. Three changes of channel on silica were 0.95 eV off, against 0.57. Six conduction edges by internal photoemission were from 0.4 eV too low to 1.4 eV too high. These figures are from before hydrogen was tethered to the anions in the melt. The channel's gap, which the barrier for electrons subtracts, is unchecked, as are the density, the permittivity and the bonds.", "properties": {}}, "caveats": ["The barriers rest on the dipoles of the film's faces, which the potential and the assumed amount of hydrogen set, and the standard errors leave that out. The potential feels no long-range field, and nothing keeps a film unpolarised. So a stack's barriers are for the film's middle, between faces whose own can differ by 2 eV. An insulator that is grown on a sheet may meet it quite differently, and its screening of the sheet's gap isn't included.", "A stack has a gap if r²SCAN gives it over 0.3 eV at its one k-point. The others are averaged in, and the mean is unsound if they are the majority.", "By our own rule, a cell is partly crystallised if its cations' strongest Bragg peak is over half a perfect crystal's. Glassy ones have 0.15 to 0.4 of it, and some lie between.", "The hybrid's gaps of these glasses can miss those of real films by about 2 eV either way. Silica's is 9.9 eV against a measured 8.9 (Afanas'ev and Stesmans, 2000).", "The quick quench leaves defects in some films, such as molecules of water, or silicon with under four anions."], "this_stack": {"electron_barrier_ev": 0.947, "hole_barrier_ev": 4.27, "r2scan_gap_at_one_k_point_ev": 2.264}, "mean_of_all_stacks": {"electron_barrier_ev": 1.637, "hole_barrier_ev": 3.582, "percent_with_a_gap": 100.0}, "partly_crystallised": false, "strongest_bragg_peak_of_the_cations": 0.235, "closest_pair_across_without_hydrogen": {"atoms": "Se–O", "angstrom": 2.95}, "hydrogens_on_no_anion": 0, "oxygens_with_two_or_more_hydrogens": 0, "quench_ps": 14.7, "structure_from_learned_potential": {"lattice_angstrom": [[11.424, 0.0, 0.0], [-5.712, 9.894, 0.0], [0.0, 0.0, 26.886]], "sites_fractional": [["W", 0.1446, 0.6538, 0.0516], ["Se", 0.8078, 0.3183, 0.9909], ["Se", 0.8105, 0.3203, 0.1139], ["W", 0.3107, 0.9869, 0.0516], ["Se", 0.9775, 0.6531, 0.9898], ["Se", 0.9777, 0.654, 0.1133], ["W", 0.145, 0.1537, 0.0512], ["Se", 0.8113, 0.8203, 0.9892], ["Se", 0.811, 0.8205, 0.1132], ["W", 0.3117, 0.487, 0.0513], ["Se", 0.9776, 0.1538, 0.9899], ["Se", 0.9765, 0.1532, 0.1123], ["W", 0.4775, 0.8203, 0.0515], ["Se", 0.1444, 0.4868, 0.9899], ["Se", 0.1443, 0.4862, 0.1132], ["W", 0.4776, 0.3205, 0.0513], ["Se", 0.1448, 0.9869, 0.9894], ["Se", 0.1438, 0.9874, 0.1134], ["W", 0.6444, 0.654, 0.0513], ["Se", 0.3115, 0.3202, 0.9892], ["Se", 0.3107, 0.3203, 0.113], ["W", 0.8093, 0.9857, 0.0512], ["Se", 0.4778, 0.654, 0.9894], ["Se", 0.4776, 0.6536, 0.1133], ["W", 0.6425, 0.1525, 0.0523], ["Se", 0.3109, 0.8204, 0.9895], ["Se", 0.3109, 0.8203, 0.1134], ["W", 0.8102, 0.4868, 0.0519], ["Se", 0.4773, 0.1531, 0.9897], ["Se", 0.4761, 0.1539, 0.1138], ["W", 0.9776, 0.8206, 0.0514], ["Se", 0.6446, 0.487, 0.9895], ["Se", 0.6436, 0.4874, 0.1134], ["W", 0.9765, 0.3204, 0.0516], ["Se", 0.6431, 0.9872, 0.9896], ["Se", 0.6439, 0.9861, 0.1137], ["O", 0.8448, 0.3676, 0.538], ["Al", 0.1354, 0.4047, 0.4726], ["O", 0.7911, 0.0978, 0.5171], ["O", 0.9018, 0.0318, 0.3602], ["Al", 0.4385, 0.7079, 0.3352], ["O", 0.1429, 0.068, 0.2923], ["O", 0.1866, 0.326, 0.4292], ["O", 0.6521, 0.0246, 0.3824], ["Al", 0.8893, 0.1478, 0.6428], ["O", 0.7271, 0.626, 0.8073], ["O", 0.593, 0.3757, 0.5534], ["O", 0.1415, 0.9023, 0.7578], ["O", 0.2993, 0.5894, 0.301], ["Sc", 0.2677, 0.4093, 0.3558], ["O", 0.1036, 0.0748, 0.8336], ["O", 0.7521, 0.0063, 0.6737], ["Al", 0.527, 0.2085, 0.582], ["Al", 0.7729, 0.4601, 0.559], ["O", 0.132, 0.3131, 0.8829], ["Al", 0.7714, 0.5342, 0.7724], ["O", 0.3134, 0.494, 0.6936], ["Al", 0.8142, 0.2501, 0.4914], ["O", 0.6853, 0.5439, 0.3809], ["Sc", 0.0043, 0.6656, 0.4842], ["Sc", 0.775, 0.3439, 0.676], ["Al", 0.9295, 0.1849, 0.332], ["O", 0.9227, 0.5503, 0.4172], ["O", 0.8534, 0.1134, 0.875], ["O", 0.4468, 0.5796, 0.369], ["O", 0.145, 0.5218, 0.3869], ["O", 0.3669, 0.8749, 0.5285], ["O", 0.918, 0.045, 0.5979], ["Al", 0.7487, 0.02, 0.8207], ["O", 0.6812, 0.8489, 0.8276], ["O", 0.694, 0.8082, 0.4026], ["Al", 0.9725, 0.4333, 0.3998], ["O", 0.7319, 0.3663, 0.7904], ["O", 0.445, 0.0126, 0.4424], ["Al", 0.0826, 0.7262, 0.7483], ["Al", 0.2705, 0.4113, 0.559], ["Sc", 0.2718, 0.0578, 0.8092], ["O", 0.467, 0.7697, 0.6817], ["O", 0.5332, 0.3392, 0.4557], ["Al", 0.8623, 0.6369, 0.6585], ["Al", 0.4558, 0.1741, 0.7051], ["O", 0.5926, 0.8168, 0.3122], ["Al", 0.8904, 0.0299, 0.5323], ["O", 0.1977, 0.6769, 0.7356], ["Al", 0.5338, 0.4604, 0.5049], ["O", 0.8632, 0.2746, 0.621], ["Al", 0.8133, 0.9392, 0.723], ["O", 0.1654, 0.3099, 0.7702], ["Al", 0.5853, 0.9134, 0.6489], ["Al", 0.774, 0.7105, 0.5525], ["O", 0.4011, 0.3061, 0.7128], ["O", 0.9464, 0.7701, 0.3427], ["O", 0.2539, 0.5807, 0.4793], ["O", 0.1101, 0.9656, 0.6218], ["O", 0.5439, 0.2756, 0.6433], ["O", 0.6006, 0.8402, 0.5915], ["Al", 0.526, 0.6637, 0.5964], ["O", 0.9199, 0.7702, 0.4445], ["O", 0.3584, 0.5851, 0.5766], ["O", 0.7611, 0.523, 0.706], ["O", 0.9307, 0.4131, 0.8913], ["Al", 0.0384, 0.935, 0.4632], ["O", 0.1038, 0.3628, 0.5393], ["O", 0.8281, 0.609, 0.5254], ["Al", 0.9069, 0.4166, 0.7844], ["O", 0.3952, 0.7767, 0.3889], ["O", 0.8694, 0.0707, 0.7672], ["Sc", 0.041, 0.9668, 0.3476], ["O", 0.3846, 0.3212, 0.3809], ["O", 0.7929, 0.8508, 0.5169], ["O", 0.5817, 0.1491, 0.5317], ["O", 0.5698, 0.8671, 0.4764], ["O", 0.3348, 0.1077, 0.4918], ["O", 0.1335, 0.229, 0.2099], ["Al", 0.5236, 0.1784, 0.4726], ["O", 0.3571, 0.0852, 0.5871], ["O", 0.872, 0.2888, 0.3624], ["O", 0.9171, 0.3539, 0.7242], ["Al", 0.8693, 0.6593, 0.3899], ["O", 0.3128, 0.0166, 0.6817], ["O", 0.2668, 0.7799, 0.6202], ["O", 0.951, 0.5898, 0.7812], ["Sc", 0.1933, 0.0542, 0.5538], ["O", 0.338, 0.3662, 0.2858], ["Al", 0.5556, 0.3647, 0.3865], ["Al", 0.9444, 0.9248, 0.6303], ["O", 0.9596, 0.3117, 0.8091], ["O", 0.5995, 0.6025, 0.5544], ["Al", 0.7228, 0.935, 0.348], ["O", 0.0433, 0.0615, 0.5061], ["O", 0.4769, 0.565, 0.7672], ["O", 0.6759, 0.7757, 0.7311], ["Sc", 0.2864, 0.2295, 0.4422], ["Al", 0.1806, 0.2541, 0.8334], ["O", 0.4428, 0.139, 0.7708], ["O", 0.1917, 0.7675, 0.4485], ["Al", 0.5182, 0.9194, 0.4216], ["O", 0.5516, 0.5934, 0.6515], ["Al", 0.6974, 0.1982, 0.3819], ["Sc", 0.5695, 0.9673, 0.5408], ["O", 0.6464, 0.086, 0.8129], ["O", 0.9654, 0.3491, 0.4567], ["Al", 0.9928, 0.2508, 0.7502], ["Al", 0.5033, 0.6468, 0.7075], ["O", 0.0948, 0.2818, 0.3149], ["O", 0.0321, 0.2252, 0.6832], ["O", 0.0204, 0.7432, 0.6864], ["O", 0.0624, 0.5881, 0.5452], ["O", 0.9554, 0.9413, 0.6948], ["O", 0.3406, 0.2848, 0.8158], ["O", 0.1206, 0.8829, 0.5102], ["O", 0.6024, 0.261, 0.3589], ["O", 0.7873, 0.0789, 0.295], ["Al", 0.1756, 0.3711, 0.659], ["Al", 0.3494, 0.9554, 0.626], ["Al", 0.3503, 0.3834, 0.7619], ["Al", 0.1245, 0.9297, 0.6918], ["O", 0.3543, 0.3693, 0.5144], ["O", 0.3123, 0.9799, 0.8641], ["Al", 0.2913, 0.9276, 0.4805], ["O", 0.5856, 0.6083, 0.4627], ["O", 0.6249, 0.1902, 0.7119], ["O", 0.1423, 0.0359, 0.4157], ["O", 0.8373, 0.5016, 0.6194], ["O", 0.527, 0.0127, 0.62], ["Sc", 0.2586, 0.6837, 0.5511], ["O", 0.264, 0.3225, 0.6143], ["Al", 0.1772, 0.2232, 0.2711], ["Al", 0.6143, 0.1898, 0.7789], ["Sc", 0.4529, 0.3905, 0.6481], ["O", 0.6936, 0.227, 0.447], ["Al", 0.6666, 0.7892, 0.4681], ["Al", 0.6388, 0.7045, 0.7944], ["O", 0.1208, 0.4751, 0.6294], ["Al", 0.9969, 0.4212, 0.5786], ["Al", 0.5989, 0.6292, 0.3961], ["O", 0.8372, 0.7521, 0.6147], ["Al", 0.2498, 0.663, 0.4238], ["Sc", 0.2547, 0.6497, 0.6742], ["Al", 0.9772, 0.2969, 0.8731], ["H", 0.3648, 0.4416, 0.2636], ["H", 0.7281, 0.0906, 0.273], ["H", 0.0832, 0.1402, 0.1959], ["H", 0.2199, 0.5944, 0.2937], ["H", 0.3928, 0.973, 0.8649], ["H", 0.8603, 0.0613, 0.9018], ["H", 0.0101, 0.0076, 0.8367], ["H", 0.9895, 0.492, 0.9102]]}, "structure_after_r2scan": {"lattice_angstrom": [[11.424, 0.0, 0.0], [-5.712, 9.894, 0.0], [0.0, 0.0, 26.886]], "sites_fractional": [["W", 0.1768, 0.623, 0.0442], ["Se", 0.8447, 0.2889, 0.9815], ["Se", 0.8432, 0.289, 0.1056], ["W", 0.3429, 0.9557, 0.0434], ["Se", 0.0106, 0.6235, 0.9819], ["Se", 0.0088, 0.6226, 0.1057], ["W", 0.1778, 0.1226, 0.0436], ["Se", 0.8427, 0.7888, 0.9813], ["Se", 0.8425, 0.7887, 0.1058], ["W", 0.3427, 0.4549, 0.0439], ["Se", 0.0106, 0.122, 0.9819], ["Se", 0.0094, 0.121, 0.1051], ["W", 0.5081, 0.7878, 0.0439], ["Se", 0.1778, 0.4581, 0.9823], ["Se", 0.1768, 0.4559, 0.1064], ["W", 0.5096, 0.2892, 0.0433], ["Se", 0.1766, 0.9559, 0.9813], ["Se", 0.1766, 0.9558, 0.1058], ["W", 0.6764, 0.6221, 0.0435], ["Se", 0.3433, 0.2892, 0.9811], ["Se", 0.3434, 0.2888, 0.1061], ["W", 0.8421, 0.9545, 0.0436], ["Se", 0.5089, 0.6215, 0.9816], ["Se", 0.5096, 0.6217, 0.1058], ["W", 0.6764, 0.1222, 0.0435], ["Se", 0.3423, 0.7887, 0.9815], ["Se", 0.343, 0.7898, 0.1062], ["W", 0.8429, 0.4556, 0.0434], ["Se", 0.5096, 0.1223, 0.9811], ["Se", 0.5098, 0.1227, 0.1055], ["W", 0.0095, 0.7901, 0.0436], ["Se", 0.6765, 0.4556, 0.9811], ["Se", 0.6763, 0.4553, 0.1055], ["W", 0.0112, 0.2899, 0.0439], ["Se", 0.6742, 0.9535, 0.982], ["Se", 0.6757, 0.9554, 0.1057], ["O", 0.8375, 0.3737, 0.5408], ["Al", 0.1286, 0.4124, 0.4745], ["O", 0.7846, 0.1053, 0.519], ["O", 0.8947, 0.0386, 0.3631], ["Al", 0.4322, 0.7149, 0.3364], ["O", 0.1311, 0.0763, 0.293], ["O", 0.1796, 0.3326, 0.4315], ["O", 0.6454, 0.0313, 0.3842], ["Al", 0.8823, 0.1537, 0.6445], ["O", 0.718, 0.6304, 0.8095], ["O", 0.5877, 0.3833, 0.5555], ["O", 0.1349, 0.9132, 0.7605], ["O", 0.2938, 0.5956, 0.3028], ["Sc", 0.2608, 0.4167, 0.3576], ["O", 0.0976, 0.0863, 0.8381], ["O", 0.7453, 0.0106, 0.6745], ["Al", 0.5186, 0.216, 0.5843], ["Al", 0.7673, 0.4675, 0.5619], ["O", 0.1164, 0.3238, 0.8845], ["Al", 0.7678, 0.542, 0.7749], ["O", 0.3061, 0.5014, 0.6957], ["Al", 0.808, 0.2579, 0.4937], ["O", 0.6779, 0.5505, 0.3827], ["Sc", 0.998, 0.6723, 0.486], ["Sc", 0.7802, 0.3585, 0.6823], ["Al", 0.9236, 0.1915, 0.3343], ["O", 0.9163, 0.5574, 0.4184], ["O", 0.8378, 0.1136, 0.8778], ["O", 0.4402, 0.5871, 0.3706], ["O", 0.1387, 0.5272, 0.389], ["O", 0.3592, 0.8809, 0.5301], ["O", 0.913, 0.0528, 0.5993], ["Al", 0.741, 0.0279, 0.8207], ["O", 0.6703, 0.8558, 0.8275], ["O", 0.6866, 0.8143, 0.4049], ["Al", 0.966, 0.4399, 0.4014], ["O", 0.7249, 0.3742, 0.7933], ["O", 0.4391, 0.0191, 0.4444], ["Al", 0.0767, 0.736, 0.7523], ["Al", 0.2623, 0.4166, 0.5612], ["Sc", 0.2644, 0.0694, 0.8118], ["O", 0.4607, 0.7772, 0.6839], ["O", 0.5275, 0.3459, 0.4579], ["Al", 0.8582, 0.645, 0.6609], ["Al", 0.449, 0.1839, 0.707], ["O", 0.5872, 0.8235, 0.314], ["Al", 0.8835, 0.0367, 0.5338], ["O", 0.1966, 0.6933, 0.7388], ["Al", 0.5269, 0.4664, 0.5073], ["O", 0.8584, 0.2829, 0.6241], ["Al", 0.8064, 0.9429, 0.7241], ["O", 0.1566, 0.3194, 0.7726], ["Al", 0.5772, 0.9203, 0.6508], ["Al", 0.7672, 0.7168, 0.5545], ["O", 0.3905, 0.3131, 0.7157], ["O", 0.9362, 0.7767, 0.3441], ["O", 0.2469, 0.588, 0.481], ["O", 0.1037, 0.9708, 0.6223], ["O", 0.527, 0.2806, 0.6452], ["O", 0.5904, 0.8465, 0.5932], ["Al", 0.5184, 0.6704, 0.598], ["O", 0.9127, 0.7762, 0.4461], ["O", 0.3511, 0.5903, 0.5783], ["O", 0.7578, 0.5321, 0.7084], ["O", 0.9268, 0.4369, 0.8702], ["Al", 0.0319, 0.9409, 0.4644], ["O", 0.0965, 0.3703, 0.5413], ["O", 0.8225, 0.616, 0.5279], ["Al", 0.903, 0.4253, 0.7975], ["O", 0.389, 0.7831, 0.3905], ["O", 0.8595, 0.0735, 0.7672], ["Sc", 0.0335, 0.9731, 0.3485], ["O", 0.3789, 0.3294, 0.3834], ["O", 0.7848, 0.857, 0.5191], ["O", 0.5741, 0.1565, 0.534], ["O", 0.5625, 0.8737, 0.4782], ["O", 0.3275, 0.114, 0.4928], ["O", 0.1315, 0.2542, 0.2115], ["Al", 0.5167, 0.1848, 0.4746], ["O", 0.3492, 0.0896, 0.5877], ["O", 0.865, 0.2945, 0.3647], ["O", 0.9194, 0.3727, 0.7306], ["Al", 0.8618, 0.666, 0.3915], ["O", 0.3048, 0.0255, 0.6836], ["O", 0.2603, 0.7876, 0.6224], ["O", 0.9461, 0.5996, 0.7853], ["Sc", 0.1863, 0.0607, 0.5551], ["O", 0.3313, 0.3703, 0.2885], ["Al", 0.5495, 0.3714, 0.3888], ["Al", 0.9391, 0.9319, 0.6315], ["O", 0.9363, 0.2938, 0.811], ["O", 0.5926, 0.6094, 0.5563], ["Al", 0.7163, 0.9419, 0.35], ["O", 0.0355, 0.0661, 0.5074], ["O", 0.4686, 0.5735, 0.7692], ["O", 0.6712, 0.7788, 0.7319], ["Sc", 0.2788, 0.2353, 0.4439], ["Al", 0.1715, 0.2653, 0.8365], ["O", 0.4354, 0.1491, 0.7726], ["O", 0.1851, 0.7742, 0.4495], ["Al", 0.5117, 0.9255, 0.4233], ["O", 0.5435, 0.6004, 0.6531], ["Al", 0.6907, 0.2045, 0.3841], ["Sc", 0.5614, 0.9747, 0.5427], ["O", 0.6356, 0.0905, 0.8133], ["O", 0.9588, 0.3578, 0.4588], ["Al", 0.9829, 0.2565, 0.7523], ["Al", 0.4971, 0.6544, 0.7094], ["O", 0.0886, 0.2896, 0.3173], ["O", 0.0232, 0.2329, 0.6854], ["O", 0.0155, 0.7513, 0.6892], ["O", 0.0552, 0.5953, 0.547], ["O", 0.9514, 0.95, 0.6959], ["O", 0.3318, 0.2963, 0.8185], ["O", 0.1137, 0.8885, 0.5113], ["O", 0.5943, 0.266, 0.3614], ["O", 0.7836, 0.0856, 0.2967], ["Al", 0.1663, 0.3798, 0.6617], ["Al", 0.3415, 0.963, 0.6282], ["Al", 0.3411, 0.3927, 0.7644], ["Al", 0.1177, 0.9375, 0.6944], ["O", 0.3472, 0.374, 0.5171], ["O", 0.3015, 0.9866, 0.8661], ["Al", 0.2844, 0.9336, 0.4819], ["O", 0.5778, 0.6136, 0.4646], ["O", 0.6199, 0.2033, 0.7137], ["O", 0.1353, 0.0418, 0.4168], ["O", 0.8354, 0.51, 0.6219], ["O", 0.5195, 0.0206, 0.6223], ["Sc", 0.2513, 0.6901, 0.5538], ["O", 0.2528, 0.3291, 0.617], ["Al", 0.169, 0.2325, 0.2715], ["Al", 0.6071, 0.1989, 0.7809], ["Sc", 0.4402, 0.3974, 0.6511], ["O", 0.687, 0.2332, 0.4492], ["Al", 0.6582, 0.7947, 0.4704], ["Al", 0.6314, 0.7105, 0.796], ["O", 0.1142, 0.4856, 0.6317], ["Al", 0.9887, 0.4287, 0.5815], ["Al", 0.5913, 0.6355, 0.398], ["O", 0.8316, 0.7588, 0.6166], ["Al", 0.2434, 0.6696, 0.4252], ["Sc", 0.2478, 0.6595, 0.6775], ["Al", 0.9571, 0.2964, 0.8752], ["H", 0.3679, 0.4445, 0.2654], ["H", 0.729, 0.095, 0.2718], ["H", 0.0761, 0.1744, 0.1923], ["H", 0.2198, 0.5994, 0.2879], ["H", 0.3799, 0.9757, 0.8679], ["H", 0.8016, 0.0596, 0.9077], ["H", 0.0162, 0.0232, 0.8549], ["H", 0.9328, 0.5041, 0.8933]]}, "definitions": "The barrier for holes is the channel's valence edge less the insulator's, and that for electrons is the insulator's conduction edge less the channel's. By our own rule, the glass's valence edge passes over one filled level for every 20 anions, which in oxides usually puts it 0.2 to 0.7 eV under the highest, and with nitrogen can put it further. Its conduction edge passes over up to as many empty levels that are spread over fewer than ten atoms.", "run_times": ["r²SCAN and HSE06 on the channel in our DFT code, 2 runs (3 to 12 atoms): 24 to 45 s each on 16 vCPUs (AMD EPYC, Intel Xeon).", "melt, quench and vibrations of the glass with PET-MAD, 6 runs (125 atoms): 2,991 to 3,122 s each on 4 vCPUs (AMD EPYC).", "r²SCAN relaxation of the glass in our DFT code, 6 runs (125 atoms): 108 to 453 s each on 16 vCPUs (AMD EPYC, Intel Xeon).", "levels of the glass in our DFT code, once with HSE06 and twice with dielectric-dependent PBE0, 6 runs (125 atoms): 178 to 411 s each on 16 vCPUs (AMD EPYC, Intel Xeon).", "melt and quench of the film with PET-MAD, 16 runs (152 atoms): 2,308 to 3,425 s each on 4 vCPUs (AMD EPYC).", "relaxation of the sheet on the film with PET-MAD and D3, 16 runs (188 atoms): 581 to 938 s each on 4 vCPUs (AMD EPYC).", "r²SCAN+rVV10 relaxation of the stack in our DFT code, 16 runs (188 atoms): 78 to 265 s each on 16 vCPUs (AMD EPYC, Intel Xeon)."]}